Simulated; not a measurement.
{"material": "amorphous SiO₂/largely crystalline HfO₂ with an oxide layer of 75% La and 25% Sm", "family": "dipole layers between amorphous silica and largely crystalline hafnia", "design": {"dopant": "La", "codopant": "Sm", "share": 25}, "added_cations_1e14_per_cm2": {"La": 5.44, "Sm": 1.81}, "method": "Learned potentials made this structure. NEP89 quenched the two films, and PET-MAD relaxed them, and then, with every mass set to 25 u, melted the middle of the stack at 5000 K, held it at 3200 K for 4.5 ps, cooled it to 1400 K in 9 ps and then to 100 K, and relaxed it. r²SCAN in our DFT code at 500 eV (PAW, Γ point, dipole correction) then relaxed it for up to 12 steps, towards 0.12 eV/Å. Atoms tagged 0 stayed where the potentials put them, and those tagged 2 moved as one body. The undoped stacks' and crystalline oxides' values were calculated beforehand in our DFT code, with the same PAW files. A threshold shift is the vacuum step of a blank, which is the same stack with a layer of HfO₂, less this stack's. The learned potential is poor for open 4f shells, so it melted Y in place of Sm, and only the DFT relaxation tells the two apart. There Sm is trivalent, with its 4f electrons held in the core, so their levels are left out of the gap.", "check_against_measurements": "This method missed its check: for six elements, differences between mean shifts were 0.32 V off, where 0.25 was allowed and predicting no change gives 0.44. That supports a large change's direction, and not its size. The other quantities are unchecked. No measured shift was compared for Sm.", "limits": "There is no silicon channel, gate metal or fixed charge, and the layer was put at the interface by hand. The potentials have no explicit long-range electrostatics. PET-MAD's energies favour large dipoles more than r²SCAN's do, so it probably exaggerates differences between layers. The slab's free faces can set its gap. The melt's height is fixed by an assumed volume for each oxide, which the added thickness mostly repeats.", "note": "This is one small glass. Its step scatters from glass to glass by 0.6 to 1.2 V, depending on the layer, so only the mean of many is a prediction. A state's shares are as our DFT code divides it among the atoms, and another division would give other shares.", "caution": "Some of these results are doubtful; see the notes after them.", "zero_of_the_shifts": "The blank only adds HfO₂ to HfO₂, which should shift nothing, yet its vacuum step lies 0.26 ± 0.05 V from that of the stack with no layer, for an unknown cause. So the zero of these shifts is unsure by about that much, and those from the blank were mostly more negative than the measured ones.", "threshold_shift_of_all_cells_V": {"mean": -0.629, "standard_error": 0.072, "cells": 127, "mean_from_the_stack_with_no_layer": -0.373}, "r2SCAN": {"vacuum_step_hafnia_less_silica_eV": -0.716, "slab_gap_eV": 4.234, "highest_filled_state_shares": {"Si": 0.01, "O": 0.95, "Hf": 0.03, "La": 0.01, "Sm": 0.0}, "lowest_empty_state_shares": {"Si": 0.02, "O": 0.33, "Hf": 0.08, "La": 0.56, "Sm": 0.01}, "threshold_shift_V": -0.792, "largest_force_left_eV_per_angstrom": 0.268, "dopants": {"La": {"effective_coordination_number": 5.54, "oxygen_bond_angstrom": 2.454, "share_of_its_oxygens_on_Si": 0.59, "share_of_its_oxygens_on_Hf": 0.44}, "Sm": {"effective_coordination_number": 5.19, "oxygen_bond_angstrom": 2.331, "share_of_its_oxygens_on_Si": 0.55, "share_of_its_oxygens_on_Hf": 0.55}}, "Si_O_Si_bridges": 39, "oxygens_on_one_Si": 18, "O_O_bonds": 0}, "structure_from_the_learned_potentials": {"cell_angstrom": [10.5, 10.5, 30.0], "elements": "Si O O O O O O Si O Si O O Si O Si Si O O O O O O O Si O Si Si Si O Si O O Si O Si O O O Si Si O O O O O O Si Si O O O O O O Si Si O O O O O Si Si O O O O Si O Si O Si O Hf Hf O Hf Hf Hf O O Hf Hf O O Hf Hf O Hf O O O O O O O Hf O Hf Hf O O O Hf O O O O O O Hf O O Hf O O O Hf O O O Hf O O O Hf O Hf O O O O O O O Hf Hf O Hf Hf O O O O O La O La O O O La La O Sm La La Sm O O O O O O", "tags": "00010101010100010110011010101001110000010110100111100011001011001011111012222121222122121121212221111221221122111111122222211221112121211221211111111111111111111111", "positions_angstrom": [[4.192, 7.309, 6.503], [10.113, 2.678, 7.179], [5.676, 0.878, 5.381], [4.266, 4.969, 12.342], [7.445, 2.252, 6.886], [8.678, 6.564, 12.793], [2.158, 2.069, 6.657], [3.376, 8.606, 11.314], [2.629, 6.923, 6.275], [5.58, 4.563, 17.571], [1.363, 6.406, 8.603], [0.86, 10.228, 12.566], [7.486, 5.762, 8.837], [6.693, 7.176, 8.724], [5.198, 10.013, 6.2], [8.956, 0.226, 9.885], [8.448, 8.192, 6.636], [7.857, 5.408, 10.388], [10.216, 2.127, 13.92], [10.499, 6.681, 6.236], [5.989, 3.708, 5.513], [3.869, 3.242, 10.325], [10.374, 6.239, 10.852], [3.377, 1.341, 7.453], [2.369, 6.762, 18.447], [1.363, 6.176, 6.975], [1.229, 9.213, 15.663], [5.959, 2.256, 6.263], [4.794, 8.373, 10.513], [1.162, 3.162, 7.339], [6.44, 9.789, 7.221], [5.703, 0.592, 12.343], [1.364, 6.356, 10.217], [0.074, 10.485, 10.058], [8.837, 1.728, 7.483], [5.156, 6.067, 6.143], [8.263, 9.516, 9.039], [6.666, 4.734, 7.883], [5.213, 7.354, 9.341], [9.051, 3.08, 13.407], [4.788, 8.552, 5.597], [3.283, 5.354, 14.818], [4.769, 5.839, 9.917], [4.737, 2.256, 7.363], [8.328, 0.136, 11.375], [1.644, 3.34, 8.894], [6.424, 5.077, 6.289], [7.266, 0.593, 12.578], [7.717, 9.967, 13.698], [5.8, 4.882, 14.384], [1.733, 1.833, 11.149], [8.926, 6.031, 8.154], [8.643, 1.626, 9.091], [3.774, 10.405, 6.869], [4.31, 4.474, 13.898], [9.031, 5.559, 11.564], [4.245, 7.67, 8.1], [7.83, 5.786, 5.788], [2.268, 5.134, 10.728], [1.404, 4.589, 6.652], [9.345, 4.057, 12.114], [1.291, 0.243, 11.131], [8.938, 6.659, 6.643], [8.978, 0.225, 6.871], [5.9, 9.067, 19.083], [2.813, 1.052, 8.95], [7.718, 2.108, 13.025], [2.546, 2.409, 9.86], [2.13, 7.654, 10.845], [3.856, 4.821, 10.803], [8.466, 3.935, 14.647], [8.029, 9.513, 7.429], [7.875, 1.582, 20.826], [9.549, 1.464, 24.193], [4.301, 9.298, 23.092], [0.802, 7.859, 24.616], [6.05, 1.462, 24.193], [0.757, 2.996, 19.173], [9.549, 6.714, 24.192], [2.44, 4.187, 19.03], [2.551, 8.181, 22.799], [7.799, 9.3, 23.095], [2.55, 6.71, 24.189], [1.226, 9.171, 17.271], [0.796, 5.418, 24.558], [0.8, 4.047, 23.09], [9.562, 5.687, 20.389], [7.795, 5.42, 24.565], [2.37, 0.374, 20.468], [0.788, 9.517, 20.86], [7.801, 2.613, 24.619], [9.667, 7.05, 18.78], [6.05, 2.933, 22.803], [2.144, 0.095, 15.355], [7.801, 7.862, 24.619], [4.299, 7.859, 24.618], [7.798, 4.05, 23.093], [7.603, 8.348, 16.937], [7.991, 8.327, 18.922], [6.228, 0.281, 20.293], [7.863, 9.5, 20.832], [2.55, 2.93, 22.798], [4.298, 2.61, 24.617], [4.198, 7.833, 18.523], [7.795, 0.171, 24.567], [9.538, 0.211, 22.608], [0.7, 1.613, 20.759], [6.418, 1.504, 18.735], [0.802, 2.609, 24.617], [2.545, 0.206, 22.607], [2.558, 5.564, 20.443], [4.326, 0.449, 20.726], [0.76, 4.312, 20.928], [6.804, 9.641, 15.576], [9.608, 9.569, 18.924], [7.553, 6.715, 20.117], [7.851, 0.87, 16.021], [0.8, 9.297, 23.091], [9.548, 8.185, 22.804], [6.045, 0.21, 22.607], [0.796, 0.168, 24.56], [4.3, 4.048, 23.09], [2.546, 5.456, 22.606], [0.966, 3.225, 17.056], [2.189, 1.407, 18.75], [6.05, 6.711, 24.192], [6.044, 5.459, 22.606], [5.934, 5.505, 20.6], [6.145, 7.905, 14.689], [0.879, 6.804, 20.612], [4.3, 0.168, 24.563], [9.492, 1.752, 18.752], [6.051, 8.184, 22.804], [4.502, 3.519, 16.935], [9.537, 5.46, 22.606], [7.828, 2.914, 19.349], [9.561, 0.415, 20.451], [9.549, 2.935, 22.804], [2.55, 1.461, 24.19], [0.844, 8.246, 19.093], [4.299, 5.417, 24.562], [5.192, 0.386, 15.353], [7.778, 4.29, 20.978], [7.0, 4.429, 16.803], [9.499, 4.236, 19.034], [3.575, 0.403, 17.238], [4.924, 6.052, 17.559], [9.723, 8.808, 13.096], [4.382, 6.809, 20.315], [3.692, 8.646, 12.882], [4.175, 8.67, 16.693], [3.643, 0.678, 13.374], [10.126, 1.414, 16.111], [2.79, 10.082, 10.94], [2.547, 4.712, 16.954], [6.418, 2.604, 15.316], [7.549, 6.114, 15.152], [3.94, 7.536, 14.782], [6.077, 4.186, 19.078], [4.253, 4.38, 21.067], [4.15, 2.869, 14.027], [10.193, 9.549, 15.172], [2.881, 9.246, 19.268], [1.743, 7.908, 14.899]]}, "structure_after_r2SCAN": {"cell_angstrom": [10.5, 10.5, 30.0], "elements": "Si O O O O O O Si O Si O O Si O Si Si O O O O O O O Si O Si Si Si O Si O O Si O Si O O O Si Si O O O O O O Si Si O O O O O O Si Si O O O O O Si Si O O O O Si O Si O Si O Hf Hf O Hf Hf Hf O O Hf Hf O O Hf Hf O Hf O O O O O O O Hf O Hf Hf O O O Hf O O O O O O Hf O O Hf O O O Hf O O O Hf O O O Hf O Hf O O O O O O O Hf Hf O Hf Hf O O O O O La O La O O O La La O Sm La La Sm O O O O O O", "tags": "00010101010100010110011010101001110000010110100111100011001011001011111012222121222122121121212221111221221122111111122222211221112121211221211111111111111111111111", "positions_angstrom": [[4.192, 7.309, 6.503], [10.113, 2.678, 7.179], [5.676, 0.878, 5.381], [4.188, 4.964, 12.328], [7.445, 2.252, 6.886], [8.65, 6.563, 12.786], [2.158, 2.069, 6.657], [3.361, 8.632, 11.296], [2.629, 6.923, 6.275], [5.326, 4.331, 17.46], [1.363, 6.406, 8.603], [0.891, 10.357, 12.674], [7.486, 5.762, 8.837], [6.693, 7.176, 8.724], [5.198, 10.013, 6.2], [8.924, 0.227, 9.907], [8.448, 8.192, 6.636], [7.846, 5.42, 10.385], [10.236, 2.363, 14.037], [10.499, 6.681, 6.236], [5.989, 3.708, 5.513], [3.865, 3.26, 10.281], [10.357, 6.294, 10.853], [3.377, 1.341, 7.453], [2.093, 6.431, 18.482], [1.363, 6.176, 6.975], [1.13, 9.096, 15.751], [5.959, 2.256, 6.263], [4.772, 8.404, 10.481], [1.162, 3.162, 7.339], [6.44, 9.789, 7.221], [5.72, 0.592, 12.667], [1.347, 6.383, 10.215], [0.037, 10.489, 10.156], [8.837, 1.728, 7.483], [5.156, 6.067, 6.143], [8.263, 9.516, 9.039], [6.666, 4.734, 7.883], [5.213, 7.354, 9.341], [9.027, 3.144, 13.372], [4.788, 8.552, 5.597], [2.861, 5.182, 14.682], [4.758, 5.849, 9.918], [4.737, 2.256, 7.363], [8.192, 0.11, 11.321], [1.644, 3.34, 8.894], [6.424, 5.077, 6.289], [7.31, 0.513, 12.642], [7.842, 9.871, 13.698], [5.397, 5.044, 14.512], [1.701, 1.882, 11.138], [8.926, 6.031, 8.154], [8.643, 1.626, 9.091], [3.774, 10.405, 6.869], [4.038, 4.427, 13.864], [9.02, 5.577, 11.554], [4.245, 7.67, 8.1], [7.83, 5.786, 5.788], [2.242, 5.153, 10.706], [1.404, 4.589, 6.652], [9.366, 4.072, 12.058], [1.268, 0.301, 11.202], [8.938, 6.659, 6.643], [8.978, 0.225, 6.871], [5.554, 8.826, 19.1], [2.813, 1.052, 8.95], [7.819, 2.042, 12.989], [2.543, 2.41, 9.859], [2.104, 7.694, 10.821], [3.826, 4.825, 10.781], [8.213, 4.035, 14.453], [8.029, 9.513, 7.429], [7.55, 1.294, 20.761], [9.233, 1.142, 24.144], [3.985, 8.975, 23.043], [0.486, 7.536, 24.567], [5.734, 1.14, 24.144], [0.466, 2.734, 19.162], [9.233, 6.391, 24.143], [2.186, 3.855, 19.033], [2.235, 7.859, 22.75], [7.483, 8.978, 23.046], [2.234, 6.388, 24.14], [0.934, 8.551, 17.237], [0.48, 5.096, 24.51], [0.484, 3.725, 23.041], [9.231, 5.392, 20.358], [7.479, 5.098, 24.516], [2.038, 0.104, 20.415], [0.457, 9.239, 20.848], [7.485, 2.29, 24.57], [9.325, 6.766, 18.772], [5.734, 2.611, 22.755], [2.028, 0.003, 15.675], [7.485, 7.54, 24.571], [3.983, 7.537, 24.569], [7.482, 3.728, 23.044], [7.384, 8.289, 16.93], [7.695, 8.07, 18.929], [5.922, 0.016, 20.288], [7.561, 9.21, 20.793], [2.234, 2.608, 22.749], [3.982, 2.287, 24.569], [3.864, 7.6, 18.499], [7.479, -0.151, 24.519], [9.222, -0.111, 22.559], [0.401, 1.334, 20.74], [6.07, 1.188, 18.66], [0.486, 2.287, 24.568], [2.229, -0.116, 22.558], [2.274, 5.265, 20.404], [4.003, 0.372, 20.481], [0.441, 4.008, 20.885], [6.775, 9.619, 15.516], [9.324, 9.285, 18.909], [7.228, 6.433, 20.098], [7.709, 0.916, 15.92], [0.484, 8.975, 23.042], [9.232, 7.863, 22.755], [5.729, -0.112, 22.559], [0.48, -0.154, 24.512], [3.984, 3.726, 23.042], [2.23, 5.134, 22.557], [0.616, 3.095, 17.089], [1.843, 1.096, 18.658], [5.734, 6.388, 24.143], [5.728, 5.137, 22.557], [5.624, 5.194, 20.546], [6.069, 7.932, 14.619], [0.557, 6.485, 20.588], [3.984, -0.154, 24.514], [9.202, 1.476, 18.733], [5.735, 7.862, 22.755], [4.272, 3.242, 16.851], [9.221, 5.138, 22.558], [7.53, 2.626, 19.279], [9.266, 0.137, 20.414], [9.233, 2.613, 22.755], [2.234, 1.139, 24.142], [0.527, 7.94, 19.098], [3.983, 5.095, 24.513], [5.084, 0.272, 15.468], [7.459, 3.968, 20.925], [6.753, 4.261, 16.698], [9.172, 3.962, 18.994], [3.784, 0.446, 17.515], [4.613, 5.802, 17.48], [9.938, 8.641, 13.168], [4.098, 6.495, 20.265], [3.677, 8.611, 12.862], [3.884, 8.494, 16.729], [3.524, 0.513, 13.587], [10.026, 1.313, 16.083], [2.758, 10.116, 10.985], [2.252, 4.562, 16.91], [6.294, 2.564, 15.063], [7.36, 6.102, 15.14], [3.859, 7.35, 14.773], [5.811, 3.928, 18.967], [3.964, 4.055, 21.019], [4.036, 2.811, 13.924], [10.103, 9.508, 15.24], [2.557, 8.929, 19.339], [1.578, 8.006, 14.629]]}, "notes_on_the_results": {"known_limit": "Where our DFT code holds a lanthanide's 4f shell in the core, it uses pslibrary's PAW files with an added f projector. That projector was set by agreement with VASP, so a repeat in VASP isn't wholly independent. "}, "run_times": ["melt and quench of 2 cells with the learned potential PET-MAD, 64 runs (164 atoms): 2,258 to 6,462 s each on 4 vCPUs (AMD EPYC, Intel Xeon).", "r²SCAN relaxation in our DFT code, 128 runs (164 atoms): 135 to 974 s each on 16 vCPUs (AMD EPYC, Intel Xeon).", "HSE06 single point in our DFT code, 4 runs (164 atoms): 419 to 680 s each on 16 vCPUs (AMD EPYC, Intel Xeon)."]}